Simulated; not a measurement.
{"formula": "Sc3Pd4P4", "space_group": "Immm", "property": "relaxed structure and formation energy", "method": {"name": "r²SCAN", "program": "dft", "known_error": "On compounds other than oxides and halides in our tests, it missed measured formation enthalpies by 0.06 eV per atom and volumes by 1.6% on average. Its competing phases and elements may have used any of our builds. Put on one zero, their energies agreed within 0.13 meV per atom in nine of ten, but about one magnetic run in fifty ended in another state."}, "notes": ["The hull is built from a list of measured and predicted phases of these elements, in the same method. Most of those were relaxed by a learned potential and then loosely by DFT, which in a few left the potential's cell as it was.", "In our tests the cohesive energies of 22 transition metals missed by 0.4 eV per atom on average, and a compound carries its elements' errors in proportion.", "The states at the Fermi level are averaged over about 0.1 eV.", "A label such as Sc1 counts that element's sites, in the structure's order.", "The formation energy is relative to hcp Sc (ferromagnetic in r²SCAN, unlike the real metal; the moments lower that metal by about 40 meV per Sc atom), fcc Pd (ferromagnetic in r²SCAN, unlike the real metal; the moments lower that metal by about 10 meV per Pd atom) and black P (measured enthalpies usually start from red P or else from white P, which lies higher).", "Our list of phases has no other structure of this formula, so none was compared."], "structure": {"cell": {"a": 3.901, "b": 6.839, "c": 12.954}, "sites": [["Sc", "2a", 0, 0, 0], ["Sc", "4j", 0.5, 0, 0.3753], ["Pd", "8l", 0, 0.2981, 0.331], ["P", "4h", 0, 0.1796, 0.5], ["P", "4i", 0, 0, 0.2166]], "relaxed_in": "r²SCAN", "before_relaxation": {"source": "a calculated one from the Alexandria database", "space_group": "Immm", "cell": {"a": 3.912, "b": 6.881, "c": 13.014}, "sites": [["Sc", "2a", 0, 0, 0], ["Sc", "4j", 0.5, 0, 0.3759], ["Pd", "8l", 0, 0.2985, 0.3312], ["P", "4h", 0, 0.1781, 0.5], ["P", "4i", 0, 0, 0.2175]]}}, "values": {"formation_energy_eV_per_atom": -1.091, "energy_above_hull_meV_per_atom": 93, "cohesive_energy_eV_per_atom": 4.91, "band_gap_eV": 0.0, "states_at_fermi_level_per_eV_per_atom": 0.27, "unenhanced_sommerfeld_coefficient_mJ_per_K2_per_mol_of_atoms": 0.64, "density_g_per_cm3": 6.58, "volume_Å3_per_atom": 15.71, "magnetic_order": "none", "dimensions_of_bonding": 3, "is_polar": false, "nearest_neighbours_Å": {"Pd–P": 2.33, "Sc–P": 2.81}, "neighbours": {"Sc1": "6 P (2 at 2.81 and 4 at 2.93 Å) and 8 Pd at 3.24 Å [ScP₆ octahedron, angles 83 to 97°]", "Sc2": "6 P (4 at 2.81 and 2 at 2.83 Å), 6 Pd (4 at 2.88 and 2 at 3.01 Å) and 1 Sc at 3.23 Å [2 more P at 3.62 Å]", "Pd": "4 P (1 at 2.33, 2 at 2.47 and 1 at 2.52 Å), 3 Pd (1 at 2.76 and 2 at 2.94 Å) and 5 Sc (2 at 2.88, 1 at 3.01 and 2 at 3.24 Å) [PdP₄ tetrahedron, angles 104 to 115°]", "P1": "2 Pd at 2.33 Å, 1 P at 2.46 Å and 6 Sc (4 at 2.81 and 2 at 2.93 Å)", "P2": "6 Pd (4 at 2.47 and 2 at 2.52 Å) and 3 Sc (1 at 2.81 and 2 at 2.83 Å)"}, "lowest_mixture_of_other_formulas": [{"formula": "ScPdP", "space_group": "Pnma", "share_of_atoms": 0.818, "formation_energy_eV_per_atom": -1.335, "structure_is_by_analogy": true}, {"formula": "PdP2", "space_group": "C2/c", "share_of_atoms": 0.109, "formation_energy_eV_per_atom": -0.497, "structure_is_from": "the Materials Project"}, {"formula": "Pd3P", "space_group": "Pnma", "share_of_atoms": 0.073, "formation_energy_eV_per_atom": -0.509, "structure_is_from": "the Materials Project"}], "energy_above_that_mixture_meV_per_atom": 93}, "notes_on_the_results": {"notes": ["DFT reaches this structure both by itself and after a learned potential has taken the relaxation's first steps. No distortion of lower symmetry was looked for, except any that an order of spins or orbitals brings, so the crystal may be unstable against one.", "Through its 6 P, Sc1 shares edges with 6 Sc and 8 Pd, and corners with 12 Sc (Sc–P–Sc 137 to 142°) and 4 Pd. Through its 6 P, Sc2 shares faces with 3 Sc, edges with 4 Sc and 6 Pd, and corners with 6 Sc (Sc–P–Sc 137 to 142°) and 8 Pd. Through its 4 P, Pd shares edges with 5 Sc and 3 Pd, and corners with 5 Sc and 10 Pd (Pd–P–Pd 104 to 151°).", "No lower state came from starting with parallel spins."]}, "run_times": {"relaxation_and_ground_state": ["The learned potential PET-MAD, first guess at the structure, which DFT may not use (11 atoms): 10 s on 4 vCPUs (AMD EPYC).", "r²SCAN single point, 6 runs (11 atoms): from 9 s (48 k-points, spin-polarised) to 34 s (540 k-points) on 4 vCPUs (Intel Xeon), summing to 1.7 min.", "r²SCAN relaxation (11 atoms, 240 k-points, 10 steps): 20 s on 16 vCPUs (Intel Xeon).", "r²SCAN relaxation (11 atoms, 80 k-points, 4 steps): 20 s on 4 vCPUs (Intel Xeon).", "r²SCAN single point with band energies (11 atoms, 240 k-points, bands at 210 k-points): 6 s on 16 vCPUs (AMD EPYC).", "Together these used 16 vCPU-minutes."]}}